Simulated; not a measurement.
{"formula": "CdS", "space_group": "F-43m", "property": "point defect", "of": {"defect": "interstitial H"}, "method": {"name": "r²SCAN supercell at one k-point, searched from several starting structures in PBEsol, corrected for its size, and set against HSE06's band edges, with the energies of the states that are stable or nearly so from a larger supercell of 128 atoms", "program": "VASP 6.6.1, with our DFT code for the band edges and the permittivity, and pydefect 0.10.1 for the correction", "known_error": "Hydrogen's levels were 0.07 eV from measured ones on average in eight semiconductors; formation energies were 0.5 eV off for Schottky and Frenkel pairs, nearly all in halides, and a like calculation of neutral oxygen vacancies was 0.8 eV off; those tests had no larger supercell."}, "notes": ["Charges from +1 to −1 were calculated, in a supercell of 54 atoms whose images lie 12.5 Å apart. There, at one mean-value k-point, away from Γ, VASP relaxed eleven defect structures with PBEsol, and then, with r²SCAN, the best at each charge that the defect held. A relaxation stops, often at its first step in the second functional, once it is predicted to gain under 4 meV more in the first or 8 meV in the second, and that gain is counted. One that runs out of steps may have up to 50 meV left. The size correction (after Kumagai and Oba) uses a static permittivity of 9.1.", "H₂ is taken as no richer than at 1000 K and 1 bar, and all else is at 0 K. Steam and hydrogen's other gaseous compounds are counted only as solids at 0 K, so in a crystal that hydrogen reduces easily the true formation energy is higher.", "The remaining notes are on the crystal's structure and ground state.", "The gap in r²SCAN is typically 20 to 30% too narrow, by our tests."], "caution": "Some of these results are doubtful; see the notes after them.", "structure": {"cell": {"a": 5.878}, "sites": [["Cd", "4a", 0, 0, 0], ["S", "4c", 0.25, 0.25, 0.25]], "relaxed_in": "r²SCAN", "starting_structure": "a measured one from the Crystallography Open Database"}, "values": {"host_band_gap_eV": 2.11, "stable_charges": [1, -1], "further_charges_may_be_stable": true, "transition_levels": [{"charges": "+1/-1", "above_valence_band_eV": 2.04, "below_conduction_band_eV": 0.07}], "formation_energy_with_fermi_level_at_valence_band_top_eV": {"+1": 0.16, "-1": 4.24}, "formation_energy_with_fermi_level_in_mid_gap_eV": 1.21, "growth_for_these_energies": {"favours_the_defect": "most", "chemical_potentials_from_elements_at_0_K_eV": {"H": -0.71}, "in_equilibrium_with": ["H₂ gas at 1000 K and 1 bar"]}}, "ground_state": {"method": "r²SCAN", "program": "our DFT code", "energy_above_hull_meV_per_atom": 0, "magnetic_order": "none"}, "notes_on_the_results": {"notes": ["Aligned by the mean electrostatic potential, HSE06's valence-band top lies 0.38 eV below r²SCAN's, and its conduction-band bottom 0.20 eV above r²SCAN's, whose gap is 1.53 eV with the supercell's settings. Unless it is said below, a deep level stays put while those edges move, so its depth changes by that edge's shift.", "With r²SCAN, VASP also relaxed the states that are stable or nearly so in a larger supercell, of 128 atoms whose images lie 16.6 Å apart, and corrected them likewise. That changed their energies by 0.00 eV at +1, −0.01 eV at 0 and −0.06 eV at −1. The results include those changes, while the structures and any other state's energy are the first cell's. Counting from the valence-band top, the first cell alone gave (+1/−1) at 2.07 eV.", "The level (+1/−1) takes more than one electron at once, but there the charge 0 lies 0.04 eV higher by a hydrogen-like estimate, so near that a negative U isn't shown.", "At a charge of +1, it has 1 S at 1.35 Å. At a charge of −1, it has 2 Cd at 2.02 to 2.17 Å.", "The level (+1/−1) lies so near the conduction-band bottom that the charge −1 may not be stable. Only the nearest neighbours are listed, so longer bonds may be left out.", "Another form of this crystal is 3 meV per atom lower, so this one may be unstable to a distortion that this supercell can't hold."]}, "run_times": {"this_property": ["Our DFT code, r²SCAN single point (2 atoms, 6×6×6 k-mesh): 3 s on 4 vCPUs (AMD EPYC).", "Our DFT code, HSE06 single point (2 atoms, 6×6×6 k-mesh): 4 s on 16 vCPUs (AMD EPYC).", "Our DFT code, r²SCAN single point with band energies (2 atoms, 7×7×7 k-mesh, bands at 4 k-points): 4 s on 4 vCPUs (AMD EPYC).", "Our DFT code, r²SCAN DFPT Γ-point phonons, permittivity and Born charges with their ground state (2 atoms, 7×7×7 k-mesh, 9×9×9 k-mesh for the density and further k-points of its own for the field's response): 11 s on 4 vCPUs (AMD EPYC).", "pydefect, finite-size charge corrections, 13 runs: 2 to 4 s each on 4 vCPUs (AMD EPYC), summing to 32 s.", "Its runs, timed or not, include those on the perfect crystal, and any on an element, but not those behind its hull of competing phases."]}}